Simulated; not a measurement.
{"formula": "Ba2InO3F", "space_group": "P4/nmm", "property": "point defect", "of": {"defect": "Cl on O's site", "site": ["O", "2c", 0.25, 0.25, 0.9179]}, "method": {"name": "HSE06 supercell at one k-point, with the atoms held where r²SCAN left them after a search in PBEsol, and corrected for its size", "program": "VASP 6.6.1, with our DFT code for the band gap and the permittivities, and pydefect 0.10.1 for the correction"}, "notes": ["Only the nearest neighbours are listed, so longer bonds may be left out.", "The remaining notes are on the crystal's structure and ground state.", "The gap in r²SCAN is typically 20 to 30% too narrow, by our tests."], "caution": "Some of these results are doubtful; see the notes after them.", "values": {"host_band_gap_eV": 3.62, "stable_charges": null, "transition_levels": [{"charges": "+1/-1", "above_valence_band_eV": null, "below_conduction_band_eV": null}]}, "structure": {"origin_choice": 2, "cell": {"a": 4.178, "c": 13.923}, "sites": [["Ba", "2c", 0.25, 0.25, 0.1021], ["Ba", "2c", 0.25, 0.25, 0.3801], ["In", "2c", 0.25, 0.25, 0.7663], ["O", "2c", 0.25, 0.25, 0.9179], ["O", "4f", 0.75, 0.25, 0.2591], ["F", "2c", 0.25, 0.25, 0.5743]], "relaxed_in": "r²SCAN", "starting_structure": "a calculated one from the Materials Project"}, "ground_state": {"method": "r²SCAN", "program": "our DFT code", "energy_above_hull_meV_per_atom": 0, "magnetic_order": "none"}, "notes_on_the_results": {"notes": ["Charges from +1 to −1 were calculated, in a supercell of 112 atoms whose images lie 11.8 Å apart. There, at one mean-value k-point, away from Γ, VASP relaxed ten defect structures with PBEsol, and then, with r²SCAN, the best at each charge that the defect held. A relaxation stops, often at its first step in the second functional, once it is predicted to gain under 4 meV more in the first or 8 meV in the second, and that gain is counted. One that runs out of steps may have up to 50 meV left. The size correction (after Kumagai and Oba) uses a static permittivity of 15 to 23 by axis. Of two sites it is on the one that is lowest at a charge of +1, by 1.44 eV in PBEsol. Its other charges were started only there, and on another site its levels may differ.", "VASP then ran HSE06 on two of the defect's structures and on the perfect cell, with the atoms held. Those are the states that were stable in r²SCAN or might become so, and the hybrid hasn't tested any other charge. The valence-band top is the perfect cell's highest level, moved by r²SCAN's step from its k-point to the true top, and the gap of 3.6 eV is HSE06's by our DFT code.", "As the Fermi level rises through the gap, the defect's charge seems to go from +1 to −1. (+1/−1) isn't settled: at a charge of 0, the search for a trapped electron found only one that has at most a quarter of its orbital on any one atom, and whose depth this method can't give. Whatever that state's energy, the charges +1 and −1 cross 3.10 eV above the valence-band top and 0.52 eV below the conduction-band bottom, so the donor level is at least that deep. The charge of −1 may not be stable at all, since the state at a charge of 0 may lie lower.", "Counting from the valence-band top, the study from r²SCAN's energies, in the same gap, has (+1/−1) unsettled at 3.07 eV. Not all of that study's levels are settled.", "At a charge of +1, it has 1 In at 2.58 Å and 5 Ba at 2.82 to 3.14 Å, where O had 1 In at 2.11 Å and 5 Ba at 2.56 to 2.97 Å. At a charge of −1, it has 5 Ba at 2.91 to 3.05 Å, 1 In at 3.07 Å and 4 O at 3.19 to 3.27 Å, where O had 1 In at 2.11 Å, 5 Ba at 2.56 to 2.97 Å and 4 O at 3.23 Å, and one F atom has moved 2.4 Å off its site.", "At a charge of −1 the extra electrons spread widely from each of the search's usual starting structures that settled in PBEsol, whose conduction band lies too low. So three distorted starting structures were relaxed again at a k-point where that band lies 0.98 eV higher. The lowest structure that kept those electrons localised was relaxed in r²SCAN at the usual k-point, and kept them there too.", "HSE06 often makes so wide a gap too narrow, by a few tenths of an eV or, in the widest, by over 2 eV, so levels may lie further from one edge or both than is given, and one just inside the true gap may be missed."], "on_the_method": {"known_error": "Twenty donors' levels were 0.13 eV from measured ones on average, but the eight deeper than 0.1 eV were 0.3 off and the worst 1.2."}}, "run_times": {"this_property": ["Our DFT code, r²SCAN single point (14 atoms, 36 k-points): 6 s on 4 vCPUs (AMD EPYC).", "Our DFT code, HSE06 single point with band energies (14 atoms, 36 k-points, bands at 1 k-point): 43 s on 16 vCPUs (AMD EPYC).", "Our DFT code, r²SCAN single point with band energies (14 atoms, 147 k-points, bands at 4 k-points): 11 s on 4 vCPUs (AMD EPYC).", "Our DFT code, r²SCAN DFPT Γ-point phonons, permittivity and Born charges with their ground state (14 atoms, 36 k-points, further k-points of its own for the field's response): 23 s on 16 vCPUs (AMD EPYC).", "pydefect, finite-size charge corrections, 15 runs: 2 to 3 s each on 4 vCPUs (AMD EPYC), summing to 43 s.", "Its runs, timed or not, include those on the perfect crystal, and the semilocal search for the defect's structures."]}}